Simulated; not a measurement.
{"formula": "Ca6RuO8", "space_group": "Fm-3m", "property": "orbital make-up of the electronic states", "method": {"name": "r²SCAN, with Löwdin's projections of the states", "program": "our DFT code", "known_error": "In our tests on 61 crystals, our DFT code and VASP agreed within 0.05 eV on a centre and 1 point on a share nine times in ten, but another choice of orbitals often changes a share by 10 to 60% of itself, and typically moves a centre by 0.1 eV, or by 0.3 for an early metal's d and 0.7 for a metal's p."}, "notes": ["Our DFT code projects the states on free atoms' orbitals, made orthogonal by Löwdin's method, and our own script averages over energy, so counts and shares are approximate.", "A shell's centre is the mean energy of the middle 80% of its filled states, over all its element's atoms, and its marks are the means around their 10% and 90% points. Its count includes its share of the bonds, so a formally empty shell has one too.", "What a shell has below the lowest energy that is counted, as in the 2s bands of N, O and F, is left out, so its count can be short.", "Energies are from the valence-band top, and states are counted down to −12 eV. A shell may have gaps between its marks, so its centre is a mean and needn't be a level. Weight in a distant band can pull a mark far out, and the centre too.", "The shares of the highest filled and the lowest empty state are means over any states that are degenerate with them. Those within 0.3 eV can differ, since a flatter band nearby can outweigh that state.", "The rest of the states lies in shells that aren't named, such as most elements' outer s, or in no orbital, as between the atoms. Most metals' empty p shells aren't projected on, so their neighbours' counts and shares take in part of that weight.", "The empty d shell of Ca is projected on for the shares, and not for the counts.", "The d shell of Ca is wide enough to take in part of the neighbours' states, so its weight in the filled states can be too high.", "The remaining notes are on the crystal's structure and ground state.", "r²SCAN can choose the wrong magnetic order, or give one to a crystal that really has none."], "caution": "The crystal's structure or ground state is in some doubt; see the notes after the results.", "structure": {"cell": {"a": 9.431}, "sites": [["Ca", "24d", 0, 0.25, 0.25], ["Ru", "4a", 0, 0, 0], ["O", "8c", 0.25, 0.25, 0.25], ["O", "24e", 0.2183, 0, 0]], "relaxed_in": "r²SCAN", "starting_structure": "a calculated one, made by putting other elements into a structure from the Materials Project or the Crystallography Open Database and relaxing it with the learned potential PET-OMat"}, "values": {"filled_shells": {"Ru 4d": {"electrons_per_atom": 6.0, "centre_eV": -3.9, "lower_mark_eV": -6.1, "upper_mark_eV": -0.5}, "O 2p": {"electrons_per_atom": 5.3, "centre_eV": -3.67, "lower_mark_eV": -5.3, "upper_mark_eV": -2.6}}, "shares_within_0.3_eV_of_the_valence_band_top_percent": {"Ru 4d": 65, "O 2p": 30, "Ca 3d": 3, "the rest": 2}, "shares_within_0.3_eV_of_the_conduction_band_bottom_percent": {"Ru 4d": 70, "O 2p": 24, "Ca 3d": 3, "the rest": 3}, "shares_of_the_highest_filled_state_percent": {"Ru 4d": 62, "O 2p": 35, "Ca 3d": 1, "the rest": 1}, "shares_of_the_lowest_empty_state_percent": {"Ru 4d": 70, "O 2p": 23, "Ca 3d": 4, "the rest": 4}}, "ground_state": {"method": "r²SCAN", "program": "our DFT code", "energy_above_hull_meV_per_atom": 10, "magnetic_order": "antiferromagnetic"}, "notes_on_the_results": {"notes": ["The remaining notes are on the crystal's structure and ground state.", "In its magnetic order, a distortion strains the crystal by up to 0.5% and shifts atoms by up to 0.05 Å, which is averaged out in the structure that is given.", "Without a U, the gap in r²SCAN of a compound with moments on an open d shell can be several times too narrow.", "The ground state leaves out spin–orbit coupling, which is strong on Ru, and can change or remove the moments, and with them the order and any gap."]}, "run_times": {"this_property": ["Our DFT code, r²SCAN single point with density of states, 2 runs (30 atoms, 75 k-points, 486-point k-mesh for the density of states, spin-polarised): 36 to 39 s each on 16 vCPUs (AMD EPYC).", "Of these, the runs added for the analysis of the shells (methods run: r²SCAN) used 9.6 vCPU-minutes.", "Of these, the runs added for the analysis of the band edges (methods run: r²SCAN) used 10 vCPU-minutes.", "A calculation may also rest on runs that weren't added for it."]}}